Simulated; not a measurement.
{"series": "Al(CH3)3Cl* + TiCpCl2* → Ti(CH3)CpCl2* + Al(CH3)2Cl* (Cp is cyclopentadienyl, C5H5), on the clean faces of conductors", "what_changes": "the face", "about": "These values are gathered from the members' own records, and the series may have further members that aren't given here. A pair of members is compared in the methods that have both. The methods disagree on it if two put it in opposite orders, each by more than any stated margin, and it's otherwise too close to tell if one is within that margin. Signs are counted likewise. A percentage is null where the mean size is within the margin. Agreement between methods doesn't show that they're right.", "quantities": [{"quantity": "the reaction's energy, in eV", "methods_and_checks": ["Plane-wave PAW DFT. rev-vdW-DF2 made the structures and vibrations, from starts that learned potentials proposed, and r²SCAN+rVV10, optB88-vdW and RPBE are single points on those structures. optB88-vdW is close kin to rev-vdW-DF2, so their agreement shows little, and RPBE has no dispersion, so it binds large fragments too weakly. A star marks what is adsorbed. Each fragment is alone in its cell on a clean face, where a film that grows is crowded and rough. Energies are electronic, with no zero-point energy unless they say so. Against 9 binding energies of H, O and small molecules on Ru, Rh and Ir, derived from measurements, the mean absolute error was 0.33 eV (29% of the mean size) in rev-vdW-DF2, 0.49 (43%) in r²SCAN+rVV10, 0.33 (29%) in optB88-vdW and 0.29 (25%) in RPBE. In rev-vdW-DF2, all of them were too strong. RPBE's error is mostly that of NH₃ and two alkanes, which it binds too weakly or not at all. In rev-vdW-DF2, 7 differences between them of over 0.2 eV (0.61 on average) were 25% off, and 100% had the right sign. So rev-vdW-DF2 missed our pass mark (0.2 eV and 25%, with differences under 50% off and 85% right in sign). Trends between faces are barely tested. No measured case had a halogen, a precursor or a large ligand, or was on Mo or a compound. In all 26 whole reactions that were checked against tabulated enthalpies (of metal halides, carbonyls and RuO₄), all four methods put the way from the gaseous precursor to the film too far uphill, by a mean 1.6 to 1.9 eV a molecule (47% to 57% of the mean size). Their spread doesn't show this error, and how it's shared among the steps is unknown."], "members": [{"member": "Al₃Ti(110)", "note": "TiCpCl2* has a moment in r²SCAN+rVV10 that differs from rev-vdW-DF2's by over 2 μB, so that energy may include the slab's own magnetism. ", "rev-vdW-DF2": 0.35, "r²SCAN+rVV10": 0.59, "optB88-vdW": 0.45, "RPBE": 0.9}, {"member": "γ-TiAl(110)", "note": "TiCpCl2* has a moment, but r²SCAN+rVV10 would make the whole slab a magnet. So that method ran without spin, and its energy includes rev-vdW-DF2's change with spin, of -0.02 eV. TiCpCl2* has a moment in RPBE that differs from rev-vdW-DF2's by over 2 μB, so that energy may include the slab's own magnetism.", "rev-vdW-DF2": 0.07, "r²SCAN+rVV10": -0.01, "optB88-vdW": 0.16, "RPBE": 0.59}], "agreement": {"margin": 0.05, "all methods but RPBE": {"on_each_member's_sign": {"agree": 1, "disagree": 0, "too_close_to_tell": 1}, "on_each_pair's_order": {"agree": 1, "disagree": 0}}, "all methods": {"on_each_member's_sign": {"agree": 1, "disagree": 0, "too_close_to_tell": 1}, "on_each_pair's_order": {"agree": 1, "disagree": 0}}, "r²SCAN+rVV10 against rev-vdW-DF2": {"on_each_member's_sign": {"agree": 1, "disagree": 0, "too_close_to_tell": 1}, "on_each_pair's_order": {"agree": 1, "disagree": 0}, "mean_difference": 0.08, "mean_absolute_difference_as_percent_of_the_mean_size": 76.2, "mean_absolute_difference_in_changes_between_members_as_percent_of_their_mean_size": 114.3}, "optB88-vdW against rev-vdW-DF2": {"on_each_member's_sign": {"agree": 2, "disagree": 0}, "on_each_pair's_order": {"agree": 1, "disagree": 0}, "mean_difference": 0.095, "mean_absolute_difference_as_percent_of_the_mean_size": 45.2, "mean_absolute_difference_in_changes_between_members_as_percent_of_their_mean_size": 3.6}, "RPBE against rev-vdW-DF2": {"on_each_member's_sign": {"agree": 2, "disagree": 0}, "on_each_pair's_order": {"agree": 1, "disagree": 0}, "mean_difference": 0.535, "mean_absolute_difference_as_percent_of_the_mean_size": 254.8, "mean_absolute_difference_in_changes_between_members_as_percent_of_their_mean_size": 10.7}}}, {"quantity": "the barrier, as the rise from the reactants to the highest of them, the top and the products, in eV", "methods_and_checks": ["Plane-wave PAW DFT. rev-vdW-DF2 made the structures and vibrations, from starts that learned potentials proposed, and r²SCAN+rVV10, optB88-vdW and RPBE are single points on those structures. optB88-vdW is close kin to rev-vdW-DF2, so their agreement shows little, and RPBE has no dispersion, so it binds large fragments too weakly. A star marks what is adsorbed. Each fragment is alone in its cell on a clean face, where a film that grows is crowded and rough. Energies are electronic, with no zero-point energy unless they say so. Against 15 barriers of small molecules on Ru, Rh, Ir and NiAl, derived from measurements (three are those of functionals that match molecular beams, one of them RPBE), the mean absolute error was 0.41 eV (46% of the mean size) in rev-vdW-DF2, 0.50 (55%) in r²SCAN+rVV10, 0.35 (39%) in optB88-vdW and 0.16 (18%) in RPBE. On average rev-vdW-DF2 put the 7 from the gas 0.56 eV (77%) too low, the 5 splittings on the surface 0.29 eV (31%) too low and the 3 recombinations 0.28 eV (22%) too high. In rev-vdW-DF2, 29 differences between them of over 0.2 eV (0.87 on average) were 58% off, and 86% had the right sign. So rev-vdW-DF2 missed our pass mark (0.2 eV and 25%, with differences under 50% off and 85% right in sign). RPBE met it. Trends between faces are barely tested. No measured case had a halogen, a precursor or a large ligand, or was on Mo or a silicide. In all 26 whole reactions that were checked against tabulated enthalpies (of metal halides, carbonyls and RuO₄), all four methods put the way from the gaseous precursor to the film too far uphill, by a mean 1.6 to 1.9 eV a molecule (47% to 57% of the mean size). Their spread doesn't show this error, and how it's shared among the steps is unknown."], "members": [{"member": "Al₃Ti(110)", "note": "On the lowest proposed path DFT couldn't converge this step's saddle, so the barrier is only an estimate, which may be too high or too low. TiCpCl2* has a moment in r²SCAN+rVV10 that differs from rev-vdW-DF2's by over 2 μB, so that energy may include the slab's own magnetism. The top has a moment in r²SCAN+rVV10 that differs from rev-vdW-DF2's by over 2 μB, so that energy may include the slab's own magnetism.", "rev-vdW-DF2": 1.55, "r²SCAN+rVV10": 1.69, "optB88-vdW": 1.41, "RPBE": 1.13}, {"member": "γ-TiAl(110)", "note": "On the lowest proposed path DFT couldn't converge this step's saddle, so the barrier is only an estimate, which may be too high or too low. TiCpCl2* has a moment, but r²SCAN+rVV10 would make the whole slab a magnet. So that method ran without spin, and its energy includes rev-vdW-DF2's change with spin, of -0.02 eV. TiCpCl2* has a moment in RPBE that differs from rev-vdW-DF2's by over 2 μB, so that energy may include the slab's own magnetism. The top has a moment, but r²SCAN+rVV10 would make the whole slab a magnet. So that method ran without spin, and its energy includes rev-vdW-DF2's change with spin, of -0.07 eV. The top has a moment in RPBE that differs from rev-vdW-DF2's by over 2 μB, so that energy may include the slab's own magnetism. The minimum just before the top, with the reactants side by side, lies 0.12 eV below them apart, so the barrier from there is that much higher.", "r²SCAN+rVV10": 1.67, "optB88-vdW": 1.41, "RPBE": 1.13}]}]}